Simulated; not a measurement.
{"conductor": "Ru (hcp)", "boundary": "Σ7 (21-30)[0001] symmetric tilt boundary", "disorientation_deg": 21.8, "guest": "F", "series": ["The resistance that guests add to the Σ7 (21-30)[0001] symmetric tilt boundary of Ru (hcp)", "The resistance that F adds to conductors' grain boundaries"], "method": "Landauer transmission at zero bias between two semi-infinite perfect crystals, from plane-wave PAW DFT in our DFT code, in r²SCAN, PBEsol and LAK (the meta-GGA of Lebeda, Aschebrock and Kümmel), all on one structure. The junction's potential comes from a slab of 109 atoms, with about 15 Å or more of each crystal, k-points that span 38 Å or more, a Gaussian smearing of 0.1 eV and no search for lower electronic states. The program then solved that slab again with Fermi–Dirac occupations at 300 K, on k-points that it chose for an error of 1% in the resistance (408 inequivalent ones in r²SCAN, where the table of runs counts the first run's). Each crystal's potential comes from a bulk run of its own. The plane waves fade out smoothly around 570 eV in r²SCAN, 510 eV in PBEsol and 570 eV in LAK. The conductance per area, G, is averaged over the electrons' energies at 300 K, with the atoms at rest, and is summed over 945 inequivalent k-points in r²SCAN, which the program refined. With G₁ and G₂ the perfect crystals' ballistic conductances, the specific resistance is 1/G − (1/G₁ + 1/G₂)/2, a formula that takes the arriving electrons' directions to be randomised. 1 fΩ m² is 10⁻¹⁵ Ω m². Those sizes and methods are of the cell with 3.28 guests per nm². The clean boundary has the same cutoffs, in its own repeat.", "structure_found_by": "The clean boundary is flat, ordered and at 0 K. 1,330 trials on interatomic potentials, ranked by the learned potential PET-MAD, proposed its forms. r²SCAN relaxed the best in a periodic bicrystal, whose boundaries are about 12 Å apart, and this is the lowest that ended soundly, or the simplest that ties with it. It was then set between two perfect crystals at r²SCAN's lattice, which were held at the offset of that bicrystal's grains, and r²SCAN relaxed the 18 Å between them again, in a slab with about 7 Å or more of each. At 1.64 guests per nm², a learned potential proposed the guest's sites, r²SCAN relaxed 7 of them, and the lowest sound one was taken. Each denser cell starts from that site in a smaller repeat, with no new search, so it needn't be the lowest form at its coverage, and whether it would form wasn't calculated. Every cell was relaxed as a bicrystal with guests at one of its two boundaries, whose grains could part and slide, and then between perfect crystals as the clean one was. The guests are an ordered array, and not a random one. The dilute guest had no moment over 0.1 μB, so no cell has spin.", "tests": "On 15 ordered grain boundaries in 11 conductors, 25 Å of each crystal in the slab changed the resistance by at most 0.5%. Relaxing a region about 10 Å thicker around each of those boundaries changed its resistance by at most 2%. As a second code, SIESTA with TBtrans repeated 200 of our smaller ordered boundaries in PBEsol, on the same structures and by the same formula. Of those, 95 had a guest, and 183 were drawn at random. It gave no result on 2 more. Our DFT code's whole resistance differed from SIESTA's by a median 1.3%, and by at most 20%. In seven null tests, in which the guest was the host's own atom in a shaken supercell, the resistance came within 1.5% of the clean boundary's, and our margin for a real change is twice that. Without the refined run, what the guests add in the main method moved by a median 0.2% of the clean boundary's resistance, and by at most 3%, in 51 cells of 19 cases. A null test at copper's coherent twin was then 3.6% off, so without that run the margin is 7% at a boundary that reflects under a tenth.", "lab_check": "We found no usable measurement of what a known amount of an impurity adds to a boundary's resistance. On elemental metals' clean boundaries this method missed its lab check, as in earlier studies, since real polycrystals resisted up to several times as much.", "the_dilute_site": {"about": "In r²SCAN, PBEsol and RPBE, on r²SCAN's structures, scaled to each method's lattice, at a fixed length and at 0 K. A negative energy favours the boundary over the guest's lowest site in the bulk. In 20 tests, twice the area moved such an energy by about 0.04 eV on average (3 to 6% of the mean size), and by 0.2 eV at most. The lab check above isn't of these energies.", "sort": "in place of Ru", "distance_from_the_boundary's_plane_A": 0.6, "segregation_energy_eV": {"r²SCAN": -2.15, "PBEsol": -2.23, "RPBE": -2.01}}, "by_coverage": [{"guests_per_nm2": 1.64, "guests'_spacing_along_their_rows_and_between_those_A": [8.3, 7.3], "results": {"r²SCAN": {"specific_resistance_fOhm_m2": 0.655, "conductance_per_fOhm_m2": 0.7482, "perfect_crystal's_ballistic_conductance_per_fOhm_m2": 1.47, "percent_of_channels_reflected": 49.0, "program's_estimate_of_the_k_sum's_error_in_the_conductance_percent": 0.7}, "PBEsol": {"specific_resistance_fOhm_m2": 0.654, "conductance_per_fOhm_m2": 0.7466, "perfect_crystal's_ballistic_conductance_per_fOhm_m2": 1.46, "percent_of_channels_reflected": 48.9, "program's_estimate_of_the_k_sum's_error_in_the_conductance_percent": 0.7}, "LAK": {"specific_resistance_fOhm_m2": 0.664, "conductance_per_fOhm_m2": 0.7439, "perfect_crystal's_ballistic_conductance_per_fOhm_m2": 1.47, "percent_of_channels_reflected": 49.4, "program's_estimate_of_the_k_sum's_error_in_the_conductance_percent": 0.7}}, "clean_boundary's_specific_resistance_fOhm_m2": {"r²SCAN": 0.576, "PBEsol": 0.58, "LAK": 0.579}, "added_resistance_fOhm_m2": {"r²SCAN": 0.079, "PBEsol": 0.074, "LAK": 0.084}, "added_as_percent_of_the_clean": {"r²SCAN": 14, "PBEsol": 13, "LAK": 15}, "agreement": "All 3 methods with a value have it raise the resistance, by 13% to 15%.", "in_r²SCAN": {"guest's_neighbours_within_1.25_times_its_shortest_bonds_A": {"Ru": [2.05, 2.26, 2.26]}, "widening_over_the_clean_boundary_A": -0.14, "grains'_slide_from_the_start_A": 0.35, "largest_change_in_a_distance_under_3.5_A_from_the_start_A": 0.33, "guest's_Bader_charge_e": -0.72}}, {"guests_per_nm2": 3.28, "guests'_spacing_along_their_rows_and_between_those_A": [4.3, 7.2], "doubts": ["Some of these results are doubtful; see the notes after them."], "results": {"r²SCAN": {"specific_resistance_fOhm_m2": 0.614, "conductance_per_fOhm_m2": 0.7714, "perfect_crystal's_ballistic_conductance_per_fOhm_m2": 1.47, "percent_of_channels_reflected": 47.3, "program's_estimate_of_the_k_sum's_error_in_the_conductance_percent": 0.8}, "PBEsol": {"specific_resistance_fOhm_m2": 0.609, "conductance_per_fOhm_m2": 0.7723, "perfect_crystal's_ballistic_conductance_per_fOhm_m2": 1.46, "percent_of_channels_reflected": 47.0, "program's_estimate_of_the_k_sum's_error_in_the_conductance_percent": 0.8}, "LAK": {"specific_resistance_fOhm_m2": 0.628, "conductance_per_fOhm_m2": 0.7629, "perfect_crystal's_ballistic_conductance_per_fOhm_m2": 1.47, "percent_of_channels_reflected": 47.9, "program's_estimate_of_the_k_sum's_error_in_the_conductance_percent": 0.8}}, "clean_boundary's_specific_resistance_fOhm_m2": {"r²SCAN": 0.576, "PBEsol": 0.58, "LAK": 0.579}, "added_resistance_fOhm_m2": {"r²SCAN": 0.037, "PBEsol": 0.029, "LAK": 0.049}, "added_as_percent_of_the_clean": {"r²SCAN": 7, "PBEsol": 5, "LAK": 8}, "agreement": "All 3 methods with a value have it raise the resistance, by 5% to 8%.", "in_r²SCAN": {"guest's_neighbours_within_1.25_times_its_shortest_bonds_A": {"Ru": [2.04, 2.22, 2.23]}, "widening_over_the_clean_boundary_A": -0.27, "grains'_slide_from_the_start_A": 0.39, "largest_change_in_a_distance_under_3.5_A_from_the_start_A": 0.29, "guest's_Bader_charge_e": -0.72}, "notes_on_the_results": {"doubts": ["From its start at the searched site the grains slid by 0.4 Å, and neighbours' distances changed by up to 0.3 Å. So the boundary has changed its form, and the added resistance includes that."]}}], "the_boundary": {"about": "In r²SCAN, for the clean boundary in the periodic bicrystal. A bond joins atoms within 3.24 Å. An atom is disturbed if its neighbours lie, as a root mean square, over a tenth of the shortest bond from their places in either grain.", "lattice_constants_A": [2.704, 2.704, 4.262], "energy_J_m2": 1.841, "excess_volume_A3_per_A2": 0.29, "repeat's_area_A2": 30.5, "the_boundary's_plane_is": "no mirror or glide plane", "disturbed_atoms_per_nm2": 32.8, "net_bonds_missing_per_nm2": 9.8, "shortest_distances_A": {"bicrystal": {"Ru–Ru": 2.38}, "bulk": {"Ru–Ru": 2.64}}}, "structure_at_3.28_guests_per_nm2": {"guest's_place_among_the_atoms_between_counted_from_0": 19, "repeat_in_the_plane_A": [[4.2623, 0.0, 0.0], [0.0, 7.1544, 0.0]], "lower_crystal": {"fills_the_heights_below_A": 3.185, "vectors_A": [[4.2623, 0.0, 0.0], [0.0, 7.1544, 0.0], [0.0, -2.5551, 0.8851]], "atoms_A": [["Ru", 1.066, 1.727, 5.693], ["Ru", 3.197, 3.26, 5.988]]}, "atoms_between_A": [["Ru", 3.197, 3.767, 3.323], ["Ru", 1.066, 6.835, 3.912], ["Ru", 3.197, 1.211, 4.22], ["Ru", 1.066, 4.274, 4.798], ["Ru", 3.197, 5.82, 5.096], ["Ru", 1.066, 1.71, 5.709], ["Ru", 3.197, 3.25, 5.981], ["Ru", 1.066, 6.321, 6.588], ["Ru", 3.197, 0.691, 6.915], ["Ru", 1.066, 3.782, 7.454], ["Ru", 3.197, 5.307, 7.685], ["Ru", 1.066, 1.221, 8.387], ["Ru", 3.197, 2.727, 8.622], ["Ru", 1.066, 5.814, 9.159], ["Ru", 3.197, 0.223, 9.609], ["Ru", 1.066, 3.198, 10.082], ["Ru", 3.197, 4.762, 10.251], ["Ru", 1.065, 0.902, 11.381], ["Ru", 3.197, 2.283, 11.379], ["F", 1.065, 6.021, 11.384], ["Ru", 3.196, 4.76, 12.507], ["Ru", 1.065, 3.199, 12.676], ["Ru", 3.196, 0.221, 13.152], ["Ru", 1.065, 5.814, 13.598], ["Ru", 3.196, 2.727, 14.135], ["Ru", 1.065, 1.223, 14.366], ["Ru", 3.196, 5.304, 15.07], ["Ru", 1.065, 3.777, 15.302], ["Ru", 3.196, 0.688, 15.842], ["Ru", 1.065, 6.316, 16.172], ["Ru", 3.196, 3.248, 16.78], ["Ru", 1.065, 1.706, 17.05], ["Ru", 3.196, 5.821, 17.666], ["Ru", 1.065, 4.278, 17.958], ["Ru", 3.196, 1.208, 18.535], ["Ru", 1.065, 6.837, 18.85], ["Ru", 3.196, 3.764, 19.425], ["Ru", 1.065, 2.23, 19.714], ["Ru", 3.196, 6.318, 20.317], ["Ru", 1.065, 4.785, 20.603], ["Ru", 3.196, 1.719, 21.196]], "upper_crystal": {"fills_the_heights_above_A": 21.344, "vectors_A": [[-4.2623, 0.0, 0.0], [0.0, -7.1544, 0.0], [0.0, 2.5551, 0.8851]], "atoms_A": [["Ru", 3.196, 5.81, 17.656], ["Ru", 1.065, 4.277, 17.951]]}}, "run_times": ["r²SCAN relaxation between two leads, in our DFT code, 3 runs (73 to 146 atoms): 12 to 24 s each on one H200.", "r²SCAN relaxation of a bicrystal and its third vector, in our DFT code, 2 runs (108 atoms): 16 to 28 s each on one H200.", "r²SCAN transmission in our DFT code, 3 runs (109 to 218 atoms): 376 to 2,333 s each on one H200.", "PBEsol transmission in our DFT code, 3 runs (109 to 218 atoms): 261 to 1,375 s each on one H200.", "LAK transmission in our DFT code, 2 runs (109 to 218 atoms): 1,921 to 2,350 s each on one H200.", "LAK transmission in our DFT code (109 atoms): 543 s on one H100.", "r²SCAN relaxation of a bicrystal and its third vector, in our DFT code, 2 runs (54 atoms): 59 to 121 s each on 16 vCPUs (AMD EPYC)."]}